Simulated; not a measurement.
{"material": "amorphous SiO₂/largely crystalline HfO₂ with an oxide layer of 50% Ca and 50% Sn", "family": "dipole layers between amorphous silica and largely crystalline hafnia", "design": {"dopant": "Sn", "codopant": "Ca", "share": 50}, "added_cations_1e14_per_cm2": {"Ca": 3.63, "Sn": 3.63}, "method": "Learned potentials made this structure. NEP89 quenched the two films, and PET-MAD relaxed them, and then, with every mass set to 25 u, melted the middle of the stack at 5000 K, held it at 3200 K for 4.5 ps, cooled it to 1400 K in 9 ps and then to 100 K, and relaxed it. r²SCAN at 500 eV (PAW, Γ point, dipole correction) then relaxed it for up to 12 steps, towards 0.12 eV/Å. Atoms tagged 0 stayed where the potentials put them, and those tagged 2 moved as one body. The undoped stacks' and crystalline oxides' values were calculated beforehand in the DFT code, with the same PAW files. A threshold shift is the vacuum step of a blank, which is the same stack with a layer of HfO₂, less this stack's.", "check_against_measurements": "This method missed its check: for six elements, differences between mean shifts were 0.32 V off, where 0.25 was allowed and predicting no change gives 0.44. That supports a large change's direction, and not its size. The other quantities are unchecked. No measured shift was compared for Ca. No measured shift was compared for Sn.", "limits": "There is no silicon channel, gate metal or fixed charge, and the layer was put at the interface by hand. The potentials have no explicit long-range electrostatics. PET-MAD's energies favour large dipoles more than r²SCAN's do, so it probably exaggerates differences between layers. The slab's free faces can set its gap. The melt's height is fixed by an assumed volume for each oxide, which the added thickness mostly repeats.", "note": "This is one small glass. Its step scatters from glass to glass by 0.6 to 1.2 V, depending on the layer, so only the mean of many is a prediction. A state's shares are as the DFT code divides it among the atoms, and another division would give other shares.", "zero_of_the_shifts": "The blank only adds HfO₂ to HfO₂, which should shift nothing, yet its vacuum step lies 0.26 ± 0.05 V from that of the stack with no layer, for an unknown cause. So the zero of these shifts is unsure by about that much, and those from the blank were mostly more negative than the measured ones.", "threshold_shift_of_all_cells_V": {"mean": -0.522, "standard_error": 0.074, "cells": 123, "mean_from_the_stack_with_no_layer": -0.273}, "r2SCAN": {"vacuum_step_hafnia_less_silica_eV": -1.909, "slab_gap_eV": 2.552, "highest_filled_state_shares": {"Si": 0.04, "O": 0.95, "Hf": 0.0, "Ca": 0.01, "Sn": 0.0}, "lowest_empty_state_shares": {"Si": 0.06, "O": 0.58, "Hf": 0.01, "Ca": 0.01, "Sn": 0.34}, "threshold_shift_V": 1.288, "largest_force_left_eV_per_angstrom": 0.082, "dopants": {"Ca": {"effective_coordination_number": 4.75, "oxygen_bond_angstrom": 2.312, "share_of_its_oxygens_on_Si": 0.47, "share_of_its_oxygens_on_Hf": 0.41}, "Sn": {"effective_coordination_number": 4.73, "oxygen_bond_angstrom": 2.017, "share_of_its_oxygens_on_Si": 0.56, "share_of_its_oxygens_on_Hf": 0.25}}, "Si_O_Si_bridges": 40, "oxygens_on_one_Si": 16, "O_O_bonds": 0}, "structure_from_the_learned_potentials": {"cell_angstrom": [10.5, 10.5, 29.0], "elements": "Si O O Si Si O O O O Si O O O Si O Si O Si O O O O Si O Si Si Si Si O O Si O O O Si Si Si Si O O O O Si O O O Si O O O O O O O O Si O O O O O O O O O Si O Si O Si O Si O O O Hf O O Hf O Hf Hf Hf O O Hf Hf O Hf O O O Hf O Hf O O O O O Hf Hf O O Hf O Hf O O O O O O Hf Hf O O Hf O O O O O Hf O Hf O O O Hf O Hf O O O Hf Hf O O Hf O O O O O O O Ca Sn Ca O O O Ca Sn O Sn O Sn O O O O Ca", "tags": "01111010111010101101110001110011001101001000010100111111110111100010000121221121212121122221121111212221221111211112212212112222221221121211212111111111111111111111", "positions_angstrom": [[6.169, 8.598, 8.452], [0.767, 10.312, 11.421], [9.833, 3.131, 9.746], [9.792, 9.976, 10.869], [9.689, 6.404, 11.647], [3.147, 6.063, 6.693], [4.15, 3.282, 11.814], [7.966, 6.501, 5.949], [5.426, 8.239, 9.821], [9.097, 8.58, 13.547], [6.578, 0.545, 15.627], [3.481, 0.656, 8.113], [9.24, 5.269, 16.44], [1.668, 5.991, 7.383], [5.593, 10.483, 13.044], [1.436, 3.488, 6.084], [8.404, 2.682, 15.961], [1.338, 0.988, 12.391], [7.749, 8.847, 8.643], [2.453, 6.325, 16.035], [5.086, 0.868, 10.175], [5.117, 8.868, 15.299], [9.06, 3.06, 6.429], [9.16, 4.525, 7.074], [2.323, 1.757, 8.3], [9.792, 3.258, 11.362], [7.5, 3.669, 13.092], [2.014, 6.4, 10.485], [2.502, 4.258, 5.071], [5.231, 5.897, 5.293], [8.818, 7.852, 9.334], [9.852, 4.811, 11.718], [0.892, 1.212, 8.822], [1.892, 6.64, 8.863], [5.36, 10.367, 14.69], [9.282, 4.074, 15.407], [6.396, 6.218, 6.437], [1.425, 9.553, 14.583], [6.425, 4.864, 7.374], [9.197, 1.808, 7.463], [8.948, 9.514, 12.163], [5.918, 7.503, 7.292], [6.14, 3.351, 6.797], [2.119, 2.193, 6.748], [5.834, 2.175, 7.866], [2.975, 2.796, 9.356], [3.899, 4.96, 5.72], [7.808, 8.656, 14.434], [10.445, 3.09, 5.489], [4.702, 3.563, 6.048], [2.56, 8.729, 13.758], [8.547, 4.438, 14.038], [0.617, 6.902, 11.128], [9.339, 7.021, 13.075], [0.456, 2.336, 12.068], [3.55, 3.955, 10.381], [4.677, 4.888, 9.826], [9.143, 0.715, 10.021], [7.493, 2.953, 5.914], [1.253, 0.6, 13.971], [8.46, 6.936, 10.66], [10.024, 8.835, 9.752], [8.265, 2.891, 11.901], [9.209, 6.753, 8.281], [0.376, 6.528, 6.462], [5.028, 0.92, 8.531], [10.466, 8.921, 14.359], [9.854, 1.72, 8.945], [5.696, 10.062, 8.031], [9.309, 6.097, 6.832], [1.32, 4.409, 7.444], [6.899, 2.143, 15.56], [7.393, 10.206, 22.112], [9.084, 8.987, 20.154], [2.14, 2.47, 23.877], [5.644, 3.842, 22.402], [2.008, 9.422, 16.109], [3.98, 9.018, 18.306], [3.895, 6.425, 23.505], [2.142, 8.535, 20.257], [2.143, 3.84, 22.404], [5.711, 10.286, 18.684], [9.143, 9.092, 22.404], [2.146, 1.111, 19.567], [5.646, 5.28, 23.928], [7.226, 2.521, 19.805], [0.271, 7.746, 19.798], [7.392, 7.68, 21.92], [0.395, 6.427, 23.505], [0.39, 7.679, 21.92], [9.143, 7.722, 23.878], [5.71, 8.974, 20.261], [2.276, 10.131, 17.988], [5.645, 0.03, 23.927], [0.028, 1.9, 16.67], [0.214, 3.365, 15.299], [7.606, 6.391, 18.056], [9.207, 3.487, 20.264], [2.14, 7.72, 23.88], [5.758, 2.993, 16.324], [2.142, 9.091, 22.406], [7.395, 6.427, 23.504], [3.888, 7.679, 21.921], [6.718, 2.503, 13.947], [0.393, 1.178, 23.502], [0.393, 10.205, 22.114], [0.58, 2.542, 19.826], [5.522, 3.636, 20.168], [9.576, 0.199, 16.401], [9.105, 6.408, 20.084], [0.389, 2.428, 21.918], [4.23, 1.03, 17.894], [4.1, 0.864, 14.897], [9.116, 5.075, 18.5], [7.378, 7.512, 19.719], [9.143, 0.03, 23.928], [3.887, 2.428, 21.919], [4.02, 7.61, 19.816], [0.395, 4.956, 22.115], [2.144, 0.029, 23.928], [10.058, 1.291, 18.659], [5.641, 2.472, 23.873], [2.221, 3.642, 20.299], [2.053, 5.223, 17.589], [2.146, 5.279, 23.929], [3.894, 1.178, 23.503], [9.14, 2.472, 23.874], [3.894, 4.955, 22.114], [5.641, 7.721, 23.876], [9.144, 3.842, 22.402], [7.55, 3.799, 18.374], [7.394, 1.178, 23.501], [3.893, 10.204, 22.114], [7.26, 8.942, 18.076], [3.469, 3.611, 14.841], [5.643, 9.092, 22.404], [3.829, 2.383, 19.687], [7.389, 2.431, 21.917], [3.469, 3.584, 17.872], [9.041, 10.101, 18.176], [9.144, 5.28, 23.928], [5.484, 1.166, 20.094], [7.394, 4.957, 22.112], [0.445, 9.193, 18.356], [3.172, 7.332, 11.015], [0.554, 6.238, 18.496], [7.472, 0.922, 18.581], [5.605, 4.991, 18.064], [4.902, 4.824, 14.336], [7.085, 7.517, 16.08], [1.915, 1.4, 16.815], [6.311, 4.74, 12.823], [3.298, 6.129, 18.759], [5.296, 6.475, 11.204], [3.608, 7.526, 14.957], [4.209, 6.408, 13.415], [4.721, 1.449, 12.058], [5.681, 6.477, 19.853], [3.765, 2.266, 16.287], [2.87, 0.823, 11.881], [0.413, 3.653, 18.059], [2.215, 4.812, 10.814], [5.326, 6.028, 15.882], [3.478, 9.341, 10.438]]}, "structure_after_r2SCAN": {"cell_angstrom": [10.5, 10.5, 29.0], "elements": "Si O O Si Si O O O O Si O O O Si O Si O Si O O O O Si O Si Si Si Si O O Si O O O Si Si Si Si O O O O Si O O O Si O O O O O O O O Si O O O O O O O O O Si O Si O Si O Si O O O Hf O O Hf O Hf Hf Hf O O Hf Hf O Hf O O O Hf O Hf O O O O O Hf Hf O O Hf O Hf O O O O O O Hf Hf O O Hf O O O O O Hf O Hf O O O Hf O Hf O O O Hf Hf O O Hf O O O O O O O Ca Sn Ca O O O Ca Sn O Sn O Sn O O O O Ca", "tags": "01111010111010101101110001110011001101001000010100111111110111100010000121221121212121122221121111212221221111211112212212112222221221121211212111111111111111111111", "positions_angstrom": [[6.169, 8.598, 8.452], [0.668, 10.357, 11.421], [9.852, 3.179, 9.663], [9.726, 10.005, 10.823], [9.698, 6.485, 11.668], [3.147, 6.063, 6.693], [4.007, 3.303, 11.817], [7.966, 6.501, 5.949], [5.41, 8.255, 9.805], [9.045, 8.694, 13.496], [6.345, 0.857, 15.646], [3.481, 0.656, 8.113], [8.954, 5.619, 16.238], [1.668, 5.991, 7.383], [5.504, 10.556, 13.025], [1.436, 3.488, 6.084], [8.19, 3.017, 15.839], [1.27, 1.078, 12.291], [7.749, 8.847, 8.643], [2.249, 6.648, 15.927], [5.078, 0.894, 10.169], [4.951, 9.144, 15.305], [9.06, 3.06, 6.429], [9.16, 4.525, 7.074], [2.323, 1.757, 8.3], [9.764, 3.378, 11.264], [7.348, 3.779, 12.878], [1.989, 6.454, 10.486], [2.502, 4.258, 5.071], [5.231, 5.897, 5.293], [8.825, 7.862, 9.324], [9.907, 4.896, 11.718], [0.892, 1.212, 8.822], [1.892, 6.64, 8.863], [5.196, 10.603, 14.639], [9.034, 4.412, 15.219], [6.396, 6.218, 6.437], [1.349, 9.756, 14.522], [6.425, 4.864, 7.374], [9.197, 1.808, 7.463], [8.839, 9.534, 12.075], [5.918, 7.503, 7.292], [6.14, 3.351, 6.797], [2.119, 2.193, 6.748], [5.834, 2.175, 7.866], [2.932, 2.815, 9.351], [3.899, 4.96, 5.72], [7.758, 8.839, 14.373], [10.445, 3.09, 5.489], [4.702, 3.563, 6.048], [2.506, 8.925, 13.741], [8.268, 4.677, 13.85], [0.616, 7.002, 11.144], [9.331, 7.123, 13.087], [0.376, 2.414, 11.981], [3.484, 3.984, 10.369], [4.63, 4.882, 9.8], [9.085, 0.75, 9.992], [7.493, 2.953, 5.914], [1.202, 0.784, 13.887], [8.472, 6.968, 10.661], [10.018, 8.872, 9.71], [8.187, 3.105, 11.684], [9.209, 6.753, 8.281], [0.376, 6.528, 6.462], [5.028, 0.92, 8.531], [10.399, 9.111, 14.292], [9.854, 1.72, 8.945], [5.696, 10.062, 8.031], [9.309, 6.097, 6.832], [1.32, 4.409, 7.444], [6.755, 2.408, 15.322], [7.205, 10.72, 21.892], [8.898, 9.431, 19.962], [1.951, 2.985, 23.658], [5.455, 4.356, 22.183], [1.864, 9.755, 16.061], [3.829, 9.455, 18.124], [3.707, 6.94, 23.286], [1.945, 9.061, 19.99], [1.954, 4.355, 22.185], [5.556, 10.724, 18.441], [8.954, 9.606, 22.185], [1.984, 1.564, 19.394], [5.457, 5.794, 23.709], [7.024, 2.951, 19.601], [0.064, 8.152, 19.594], [7.203, 8.194, 21.701], [0.207, 6.941, 23.286], [0.202, 8.193, 21.701], [8.954, 8.236, 23.658], [5.541, 9.458, 20.054], [2.068, 10.478, 17.894], [5.456, 0.545, 23.708], [-0.148, 2.274, 16.456], [-0.03, 3.722, 15.08], [7.382, 6.77, 17.922], [9.016, 3.952, 20.023], [1.952, 8.235, 23.66], [5.554, 3.435, 15.763], [1.954, 9.605, 22.187], [7.206, 6.941, 23.285], [3.699, 8.193, 21.702], [6.764, 2.478, 13.686], [0.205, 1.692, 23.283], [0.204, 10.719, 21.895], [0.399, 2.968, 19.606], [5.332, 4.101, 19.979], [9.383, 0.588, 16.18], [8.904, 6.846, 19.898], [0.201, 2.943, 21.699], [4.086, 1.47, 17.671], [3.989, 1.199, 14.674], [8.901, 5.477, 18.31], [7.194, 7.972, 19.539], [8.954, 0.544, 23.709], [3.698, 2.943, 21.699], [3.835, 8.076, 19.622], [0.206, 5.47, 21.896], [1.955, 0.544, 23.709], [9.916, 1.659, 18.464], [5.452, 2.986, 23.654], [2.017, 4.119, 20.059], [1.875, 5.583, 17.48], [1.957, 5.793, 23.71], [3.705, 1.692, 23.284], [8.952, 2.986, 23.654], [3.705, 5.47, 21.895], [5.452, 8.236, 23.657], [8.955, 4.357, 22.183], [7.305, 4.186, 18.144], [7.205, 1.693, 23.282], [3.704, 10.719, 21.895], [7.088, 9.339, 17.871], [3.111, 3.972, 14.734], [5.454, 9.607, 22.184], [3.649, 2.831, 19.479], [7.2, 2.945, 21.698], [3.343, 3.977, 17.68], [8.857, 10.501, 17.949], [8.956, 5.795, 23.709], [5.302, 1.621, 19.861], [7.206, 5.472, 21.893], [0.209, 9.546, 18.138], [3.148, 7.405, 10.976], [0.336, 6.605, 18.332], [7.328, 1.327, 18.431], [5.375, 5.45, 17.984], [4.751, 4.945, 14.281], [6.902, 7.785, 15.96], [1.724, 1.75, 16.658], [6.068, 4.749, 12.7], [3.103, 6.563, 18.628], [5.232, 6.498, 11.144], [3.566, 7.672, 14.847], [4.141, 6.549, 13.31], [4.617, 1.488, 12.02], [5.489, 6.956, 19.702], [3.51, 2.588, 16.066], [2.784, 0.856, 11.746], [0.235, 4.034, 17.831], [2.172, 4.867, 10.81], [5.086, 6.329, 15.763], [3.446, 9.382, 10.294]]}, "run_times": ["melt and quench of 2 cells with the learned potential PET-MAD, 64 runs (164 atoms): 2,916 to 5,098 s each on 4 vCPUs (AMD EPYC, Intel Xeon).", "r²SCAN relaxation, 128 runs (164 atoms): 119 to 1,020 s each on 16 vCPUs (AMD EPYC, Intel Xeon).", "HSE06 single point, 2 runs (164 atoms): 821 to 843 s each on 16 vCPUs (Intel Xeon)."]}